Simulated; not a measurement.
{"formula": "LaPtCu4", "space_group": "F-43m", "property": "orbital make-up of the electronic states", "method": {"name": "r²SCAN, with Löwdin's projections of the states", "program": "our DFT code", "known_error": "In our tests on 61 crystals, our DFT code and VASP agreed within 0.05 eV on a centre and 1 point on a share nine times in ten, but another choice of orbitals often changes a share by 10 to 60% of itself, and typically moves a centre by 0.1 eV, or by 0.3 for an early metal's d and 0.7 for a metal's p."}, "notes": ["Our DFT code projects the states on free atoms' orbitals, made orthogonal by Löwdin's method, and our own script averages over energy, so counts and shares are approximate.", "A shell's centre is the mean energy of the middle 80% of its filled states, over all its element's atoms, and its marks are the means around their 10% and 90% points. Its count includes its share of the bonds, so a formally empty shell has one too.", "Energies are from the Fermi level, and states are counted down to −12 eV, or −17 for La 5d. A shell may have gaps between its marks, so its centre is a mean and needn't be a level. Weight in a distant band can pull a mark far out, and the centre too.", "Densities of states are of both spins, and are converged to about 5%, except beside narrow peaks and in dips. Those at the Fermi level are averaged over about 0.1 eV, so beside a steep edge they take in its tail.", "The rest of the states lies in shells that aren't named, such as most elements' outer s, or in no orbital, as between the atoms. Most metals' empty p shells aren't projected on, so their neighbours' counts and shares take in part of that weight.", "The d shell of La is wide enough to take in part of the neighbours' states, so its weight in the filled states and at the Fermi level can be too high.", "The f shell of La is empty in the free atom, so its count is mixed in from other states, and its weight in the filled states and at the Fermi level depends much on the projection.", "These states are calculated without spin–orbit coupling, which would split Pt 5d."], "structure": {"cell": {"a": 7.161}, "sites": [["La", "4a", 0, 0, 0], ["Pt", "4c", 0.25, 0.25, 0.25], ["Cu", "16e", 0.6233, 0.6233, 0.6233]], "relaxed_in": "r²SCAN", "starting_structure": "a calculated one from the Alexandria database"}, "values": {"filled_shells": {"La 5d": {"electrons_per_atom": 2.8, "centre_eV": -3.05, "lower_mark_eV": -5.5, "upper_mark_eV": -0.3}, "La 4f": {"electrons_per_atom": 0.2, "centre_eV": -2.58, "lower_mark_eV": -4.3, "upper_mark_eV": -0.5}, "Pt 5d": {"electrons_per_atom": 9.1, "centre_eV": -2.79, "lower_mark_eV": -4.5, "upper_mark_eV": -1.5}, "Cu 3d": {"electrons_per_atom": 9.7, "centre_eV": -3.11, "lower_mark_eV": -4.3, "upper_mark_eV": -2.0}}, "states_at_the_fermi_level_per_eV_per_atom": 0.6, "mean_states_per_eV_per_atom_in_ranges_from_the_fermi_level": {"−1.5 to 0 eV": 0.34, "−0.3 to 0 eV": 0.42, "0 to 0.3 eV": 0.57, "0 to 1.5 eV": 0.33}, "shares_at_the_fermi_level_percent": {"La 5d": 37, "Cu 3d": 17, "Pt 5d": 5, "La 4f": 2, "the rest": 38}, "states_at_the_fermi_level_per_eV_per_atom_of_its_element": {"La 5d": 1.33, "La 4f": 0.086, "Pt 5d": 0.18, "Cu 3d": 0.16}}, "ground_state": {"method": "r²SCAN", "program": "our DFT code", "energy_above_hull_meV_per_atom": 112, "magnetic_order": "none"}, "notes_on_the_results": {"notes": ["Within 1.5 eV of the Fermi level the density of states, per eV and atom and averaged over about 0.1 eV, is highest (0.67) at +0.10 eV. It stays above half of that from −0.23 to +0.28 eV. Within 1.5 eV of the Fermi level it is lowest (0.006) at the upper end of that range."]}, "run_times": {"this_property": ["Our DFT code, r²SCAN single point with density of states (6 atoms, 9×9×9 k-mesh, 16×16×16 k-mesh for the density of states): 36 s on 4 vCPUs (Intel Xeon)."]}}